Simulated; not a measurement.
{"material": "amorphous Pr₀.₈Zr₀.₂O₁.₆ on 4H-SiC", "family": "amorphous insulators on GaN and silicon carbide", "design": {"channel": "4H-SiC", "host": "Pr", "guest": "Zr", "share": 0.2, "nitrogen": 0}, "what": "one cell of amorphous Pr₀.₈Zr₀.₂O₁.₆", "formula": "Pr28Zr7O56", "method": "Quenched from the melt with the learned potential PET-MAD, which also gave the vibrations, and relaxed with its cell in r²SCAN (our DFT code). The gap with vibrations is from one snapshot, so its difference from the gap at rest is noisy. A gap is at Γ. It passes over one filled level for every 20 anions, and up to as many empty ones that are spread over fewer than ten atoms. The optical permittivity is from r²SCAN in VASP.", "check_against_measurements": {"summary": "Barriers for holes were compared with 18 photoemission values from three groups, mostly of simple oxides on GaN. A change of insulator within one group's values was 0.63 eV off, against 1.03 eV for predicting no change, but among the metal oxides alone it was hardly better than predicting no change. Barriers for electrons failed the same check (1.6 eV off, no better than no change), and oxynitrides, the interface's own dipole and the other properties are unchecked.", "properties": {"barrier for holes": {"bar": "missed, with an error in a change of 0.63 eV, where 0.5 was allowed and predicting no change gives 1.03", "least_change_taken_as_resolved": "0.65 eV"}}, "failed": {"barrier for electrons": "an error in a change of 1.63 eV, against a bar of 0.50 and 1.60 for predicting no change"}}, "known_limit": "Against 12 measured cases on GaN and SiC, ten of this method's conduction edges were within about 0.8 eV, as often high as low. MgO's was about 3 eV too low, and that of an oxide of Al and Ti 1.5 eV too high. So a change in the barrier for electrons between insulators was no better than predicting none. Where our DFT code holds a lanthanide's 4f shell in the core, it uses pslibrary's PAW files with an added f projector. That projector was set by agreement with VASP, so a repeat in VASP isn't wholly independent.", "caveats": ["The learned potential treated Pr as La. DFT has Pr with its 4f shell in the core, so the edges leave out any 4f levels.", "By our own rule, a cell is partly crystallised if its cations' strongest Bragg peak is over half a perfect crystal's. Glassy ones have 0.15 to 0.4 of it, and some lie between.", "The hybrid's gaps of these glasses can miss those of real films by about 2 eV either way. Silica's is 9.9 eV against a measured 8.9 (Afanas'ev and Stesmans, 2000), and MgO's barriers on GaN are 2.3 eV for holes and 0.1 for electrons, against a measured 1.2 and 2.8 (Supardan and colleagues, 2019)."], "quench_ps": 13.8, "partly_crystallised": false, "density_g_cm3": 6.338, "optical_permittivity_zz": 4.327, "gap_ev": {"r2scan": 3.56, "hse06": 4.496, "dielectric_dependent_pbe0": 5.076, "dielectric_dependent_pbe0_with_vibrations": 4.734}, "cations": {"Pr": {"anions_around": 6.643, "median_bond_angstrom": 2.463}, "Zr": {"anions_around": 6.0, "median_bond_angstrom": 2.106}}, "largest_force_left_ev_angstrom": 0.046, "structure_from_learned_potential": {"lattice_angstrom": [[11.383, 0.0, 0.0], [0.0, 11.383, 0.0], [0.0, 0.0, 11.383]], "sites_fractional": [["O", 0.1823, 0.7545, 0.6322], ["O", 0.3028, 0.4454, 0.1929], ["O", 0.0553, 0.491, 0.7563], ["Pr", 0.8676, 0.4996, 0.6434], ["O", 0.9702, 0.0458, 0.6423], ["Pr", 0.1066, 0.9443, 0.329], ["Pr", 0.8625, 0.8003, 0.079], ["Pr", 0.2145, 0.6253, 0.1771], ["O", 0.3735, 0.6695, 0.3219], ["O", 0.8167, 0.6522, 0.5092], ["O", 0.0199, 0.6438, 0.0984], ["O", 0.3499, 0.0786, 0.6312], ["O", 0.5484, 0.9381, 0.7011], ["Pr", 0.0264, 0.3388, 0.3977], ["Pr", 0.9921, 0.8477, 0.6733], ["O", 0.0825, 0.4265, 0.9963], ["O", 0.4188, 0.7778, 0.5413], ["O", 0.1567, 0.9689, 0.7535], ["O", 0.7738, 0.0003, 0.03], ["Pr", 0.004, 0.2976, 0.8548], ["Pr", 0.7724, 0.922, 0.4085], ["O", 0.7601, 0.3362, 0.5806], ["O", 0.0141, 0.2777, 0.6146], ["Zr", 0.2608, 0.7098, 0.4816], ["O", 0.1487, 0.0939, 0.4685], ["O", 0.3493, 0.3233, 0.9782], ["O", 0.9913, 0.817, 0.8941], ["Pr", 0.9036, 0.1221, 0.1334], ["O", 0.4948, 0.8768, 0.189], ["O", 0.9648, 0.8524, 0.4628], ["Pr", 0.1958, 0.2763, 0.1128], ["O", 0.2384, 0.3253, 0.4332], ["O", 0.8214, 0.4361, 0.8545], ["O", 0.6931, 0.3981, 0.2104], ["O", 0.8993, 0.5163, 0.3101], ["Pr", 0.1948, 0.4153, 0.6275], ["Zr", 0.7081, 0.2811, 0.8796], ["O", 0.5781, 0.4115, 0.8807], ["O", 0.6231, 0.7752, 0.4056], ["O", 0.129, 0.7131, 0.3485], ["Pr", 0.3939, 0.4517, 0.3743], ["Zr", 0.1426, 0.1093, 0.6422], ["O", 0.0082, 0.2959, 0.2048], ["O", 0.3765, 0.3895, 0.7275], ["Pr", 0.3731, 0.5214, 0.8821], ["Pr", 0.8951, 0.4529, 0.1098], ["Zr", 0.5376, 0.0839, 0.5918], ["O", 0.7159, 0.0699, 0.5567], ["O", 0.5007, 0.2204, 0.2404], ["Zr", 0.856, 0.1801, 0.5971], ["Pr", 0.3388, 0.1335, 0.3862], ["Pr", 0.0732, 0.6251, 0.9058], ["O", 0.5765, 0.1999, 0.7338], ["Pr", 0.6179, 0.7374, 0.6174], ["Pr", 0.7166, 0.9697, 0.8265], ["Pr", 0.3448, 0.8711, 0.7203], ["O", 0.3134, 0.5492, 0.5287], ["O", 0.0356, 0.5322, 0.505], ["Pr", 0.6774, 0.267, 0.3679], ["O", 0.8279, 0.2685, 0.0127], ["Pr", 0.6719, 0.5974, 0.9033], ["Pr", 0.3902, 0.193, 0.834], ["O", 0.0138, 0.9397, 0.1398], ["Zr", 0.4603, 0.8383, 0.36], ["Pr", 0.5886, 0.0543, 0.1352], ["Pr", 0.4577, 0.79, 0.0015], ["Pr", 0.6983, 0.5972, 0.2996], ["O", 0.6732, 0.5629, 0.694], ["O", 0.2257, 0.0993, 0.2201], ["O", 0.3534, 0.9609, 0.9211], ["Pr", 0.5186, 0.3693, 0.096], ["O", 0.4968, 0.5801, 0.0351], ["Pr", 0.141, 0.9621, 0.9677], ["O", 0.7852, 0.835, 0.6973], ["O", 0.5063, 0.2413, 0.4961], ["O", 0.2567, 0.6846, 0.9803], ["O", 0.7344, 0.0706, 0.2683], ["Pr", 0.5609, 0.3969, 0.6348], ["O", 0.6529, 0.8088, 0.9416], ["O", 0.8797, 0.1973, 0.4176], ["O", 0.5132, 0.0002, 0.4268], ["O", 0.5888, 0.4732, 0.4314], ["O", 0.5832, 0.1927, 0.9817], ["O", 0.4603, 0.6936, 0.8039], ["O", 0.1912, 0.2327, 0.7602], ["Zr", 0.9567, 0.6642, 0.4005], ["O", 0.7657, 0.6134, 0.0853], ["O", 0.0711, 0.1475, 0.9874], ["O", 0.2885, 0.8906, 0.3894], ["O", 0.8194, 0.1804, 0.782], ["O", 0.8402, 0.7614, 0.2818]]}, "structure_after_r2scan": {"lattice_angstrom": [[11.114, 0.19, -0.07], [0.19, 10.922, 0.145], [-0.07, 0.145, 11.833]], "sites_fractional": [["O", 0.1899, 0.7323, 0.6253], ["O", 0.2199, 0.4544, 0.2266], ["O", 0.049, 0.5012, 0.7487], ["Pr", 0.8669, 0.4872, 0.6291], ["O", 0.9685, 0.0309, 0.67], ["Pr", 0.1035, 0.9476, 0.3343], ["Pr", 0.8699, 0.8026, 0.0846], ["Pr", 0.216, 0.6474, 0.175], ["O", 0.3827, 0.6737, 0.3249], ["O", 0.8525, 0.6792, 0.537], ["O", 0.0173, 0.6426, 0.0985], ["O", 0.3576, 0.0686, 0.6366], ["O", 0.5629, 0.9293, 0.7131], ["Pr", 0.0504, 0.2932, 0.3938], ["Pr", 0.9926, 0.8214, 0.6574], ["O", 0.0684, 0.4243, 0.9906], ["O", 0.431, 0.7794, 0.5443], ["O", 0.168, 0.943, 0.7507], ["O", 0.8039, 0.0073, 0.0086], ["Pr", 0.0013, 0.298, 0.8515], ["Pr", 0.7729, 0.9463, 0.3923], ["O", 0.7484, 0.3247, 0.5632], ["O", 0.0077, 0.2722, 0.6122], ["Zr", 0.279, 0.7049, 0.4825], ["O", 0.1416, 0.0903, 0.4851], ["O", 0.3462, 0.3236, 0.9846], ["O", 0.9786, 0.8237, 0.8961], ["Pr", 0.9194, 0.1252, 0.1235], ["O", 0.5009, 0.8803, 0.1914], ["O", 0.9662, 0.8685, 0.4625], ["Pr", 0.1908, 0.2847, 0.1133], ["O", 0.25, 0.3155, 0.4579], ["O", 0.816, 0.4433, 0.8278], ["O", 0.6967, 0.3957, 0.2026], ["O", 0.8726, 0.5326, 0.3108], ["Pr", 0.1925, 0.4204, 0.6245], ["Zr", 0.7054, 0.2938, 0.8706], ["O", 0.5771, 0.4381, 0.8976], ["O", 0.6355, 0.7705, 0.4001], ["O", 0.1329, 0.7152, 0.3545], ["Pr", 0.3822, 0.4421, 0.3558], ["Zr", 0.1435, 0.0968, 0.6514], ["O", 0.9905, 0.2981, 0.208], ["O", 0.3711, 0.3968, 0.7378], ["Pr", 0.3703, 0.52, 0.8916], ["Pr", 0.8921, 0.4584, 0.1159], ["Zr", 0.545, 0.0825, 0.6035], ["O", 0.7287, 0.0288, 0.5828], ["O", 0.4596, 0.2627, 0.256], ["Zr", 0.854, 0.1689, 0.5967], ["Pr", 0.3415, 0.1298, 0.4022], ["Pr", 0.0615, 0.6248, 0.9066], ["O", 0.572, 0.2112, 0.7296], ["Pr", 0.6459, 0.7541, 0.5988], ["Pr", 0.7534, 0.9613, 0.8207], ["Pr", 0.3615, 0.856, 0.7254], ["O", 0.3403, 0.5363, 0.5281], ["O", 0.0351, 0.5068, 0.4868], ["Pr", 0.673, 0.2739, 0.3626], ["O", 0.8264, 0.2815, 0.0004], ["Pr", 0.6841, 0.6243, 0.8711], ["Pr", 0.3906, 0.1925, 0.8375], ["O", 0.0395, 0.931, 0.14], ["Zr", 0.4708, 0.8431, 0.3563], ["Pr", 0.6158, 0.0281, 0.09], ["Pr", 0.452, 0.7871, 0.0145], ["Pr", 0.6799, 0.6055, 0.273], ["O", 0.6591, 0.5628, 0.6692], ["O", 0.1821, 0.1411, 0.2649], ["O", 0.3564, 0.965, 0.9252], ["Pr", 0.5282, 0.3673, 0.0925], ["O", 0.4382, 0.5713, 0.0851], ["Pr", 0.1399, 0.948, 0.9526], ["O", 0.7944, 0.7714, 0.7479], ["O", 0.51, 0.2366, 0.4969], ["O", 0.2409, 0.7059, 0.966], ["O", 0.7367, 0.0785, 0.2372], ["Pr", 0.5373, 0.4106, 0.6113], ["O", 0.6429, 0.8472, 0.9662], ["O", 0.8742, 0.156, 0.4237], ["O", 0.533, 0.9996, 0.4348], ["O", 0.586, 0.4715, 0.4065], ["O", 0.5804, 0.194, 0.9695], ["O", 0.4759, 0.6935, 0.8344], ["O", 0.1883, 0.2276, 0.7596], ["Zr", 0.9574, 0.6623, 0.3982], ["O", 0.7488, 0.6233, 0.0679], ["O", 0.0802, 0.149, 0.9877], ["O", 0.2977, 0.9031, 0.3876], ["O", 0.8173, 0.1839, 0.7785], ["O", 0.8431, 0.7778, 0.28]]}, "run_times": ["r²SCAN and HSE06 on the channel's crystal in our DFT code (8 atoms): 8 s on 16 vCPUs (Intel Xeon).", "melt, quench and vibrations of the glass with PET-MAD, 6 runs (91 atoms): 1,418 to 2,698 s each on 4 vCPUs (AMD EPYC).", "r²SCAN relaxation of the glass in our DFT code, 6 runs (91 atoms): 192 to 502 s each on 16 vCPUs (AMD EPYC, Intel Xeon).", "levels of the glass in our DFT code, once with HSE06 and twice with dielectric-dependent PBE0, 6 runs (91 atoms): 203 to 387 s each on 16 vCPUs (AMD EPYC, Intel Xeon).", "melt and quench of the insulator on the channel with PET-MAD, 10 runs (271 atoms): 1,052 to 3,157 s each on 16 vCPUs (AMD EPYC).", "r²SCAN relaxation of the stack in our DFT code, 10 runs (367 atoms): 281 to 550 s each on 16 vCPUs (AMD EPYC, Intel Xeon)."]}